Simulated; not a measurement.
{"formula": "BaCe2CoN4", "space_group": "Cmcm", "property": "band gap", "method": {"name": "HSE06, without phonons or spin–orbit coupling", "program": "dft", "known_error": "In our tests on 44 magnetic insulators of 3d metals, HSE06 missed the measured gap, mostly an edge of absorption, by 0.7 eV on average, and was usually too wide."}, "notes": ["Whether the gap is direct is judged in the zone of the magnetic cell, which is twice as large as the crystal's primitive cell and folds its bands.", "HSE06 can open a false gap in a magnetic chalcogenide, pnictide or intermetallic compound of V, Cr, Fe, Co or Ni that is really a metal, or make a real gap far too wide: in one of our tests three times the measured one.", "The remaining notes are on the crystal's structure and ground state.", "r²SCAN can choose the wrong magnetic order, or give one to a crystal that really has none."], "structure": {"cell": {"a": 3.594, "b": 12.077, "c": 11.821}, "sites": [["Ba", "4c", 0, 0.0991, 0.25], ["Ce", "8f", 0, 0.3668, 0.0519], ["Co", "4c", 0, 0.8328, 0.25], ["N", "4a", 0, 0, 0], ["N", "4c", 0, 0.4124, 0.25], ["N", "8f", 0, 0.2515, 0.6092]], "relaxed_in": "r²SCAN", "starting_structure": "a calculated one from the Alexandria database"}, "values": {"band_gap_eV": 1.49, "gap_type": "indirect", "least_direct_gap_eV": 1.52}, "ground_state": {"method": "r²SCAN", "program": "dft", "energy_above_hull_meV_per_atom": 0, "band_gap_eV": 0.54, "magnetic_order": "antiferromagnetic"}, "run_times": {"this_property": ["HSE06 single point with band energies (32 atoms, 12 k-points, bands at 8 k-points, spin-polarised): 12 min on 16 vCPUs (AMD EPYC)."]}}